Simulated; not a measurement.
{"material": "amorphous Al₀.₅Hf₀.₅O₁.₂₇N₀.₃₂ on InSb", "family": "amorphous insulators on silicon, germanium and other cubic channels", "design": {"channel": "InSb", "host": "Al", "guest": "Hf", "share": 0.5, "nitrogen": 0.2}, "what": "one cell of amorphous Al₀.₅Hf₀.₅O₁.₂₇N₀.₃₂", "formula": "Al22Hf22N14O56", "method": "Quenched from the melt with the learned potential PET-MAD, which also gave the vibrations, and relaxed with its cell in r²SCAN (our DFT code). The gap with vibrations is from one snapshot, so its difference from the gap at rest is noisy. A gap is at Γ. It passes over one filled level for every 20 anions, and up to as many empty ones that are spread over fewer than ten atoms. The optical permittivity is from r²SCAN in VASP.", "check_against_measurements": {"summary": "This method failed its check, against internal photoemission from one group on 12 channels and photoemission from seven groups on silicon. Between channels, a change in the insulator's conduction edge over the channel's valence edge was 0.68 eV off (root mean square), where 0.5 was allowed and predicting no change gives 0.70. A change of insulator was 0.69 eV off for electrons, against 0.64, and 0.87 for holes, against 0.92. Without silica, both were about twice as far off as predicting no change. Against internal photoemission, the conduction edges of insulators other than silica lay 0.5 eV too low on silicon, on average, and 0.5 eV too high on germanium. Barriers for holes were 0.7 eV too high on average, and Al₂O₃'s and HfO₂'s on silicon 0.9 to 2.3 eV too high. Nine of the alloy channels weren't compared, SiGe among them. The channel's gap, which the barrier for electrons subtracts, is unchecked, as are the density, the permittivity and the bonds.", "properties": {}}, "caveats": ["By our own rule, a cell is partly crystallised if its cations' strongest Bragg peak is over half a perfect crystal's. Glassy ones have 0.15 to 0.4 of it, and some lie between.", "The hybrid's gaps of these glasses can miss those of real films by about 2 eV either way. Silica's is 9.9 eV against a measured 8.9 (Afanas'ev and Stesmans, 2000)."], "quench_ps": 14.1, "partly_crystallised": false, "density_g_cm3": 6.562, "optical_permittivity_zz": 3.841, "gap_ev": {"r2scan": 3.762, "hse06": 4.675, "dielectric_dependent_pbe0": 5.521, "dielectric_dependent_pbe0_with_vibrations": 5.428}, "cations": {"Al": {"anions_around": 4.273, "median_bond_angstrom": 1.815}, "Hf": {"anions_around": 6.182, "median_bond_angstrom": 2.127}}, "largest_force_left_ev_angstrom": 0.044, "structure_from_learned_potential": {"lattice_angstrom": [[11.225, 0.0, 0.0], [0.0, 11.225, 0.0], [0.0, 0.0, 11.225]], "sites_fractional": [["Al", 0.4001, 0.0048, 0.4221], ["O", 0.681, 0.0349, 0.1153], ["O", 0.2084, 0.48, 0.4779], ["O", 0.1057, 0.9526, 0.674], ["O", 0.6341, 0.2942, 0.4016], ["O", 0.4175, 0.6694, 0.4206], ["Al", 0.6477, 0.8487, 0.3997], ["Al", 0.526, 0.6264, 0.3231], ["O", 0.4344, 0.3895, 0.4934], ["Hf", 0.7668, 0.6859, 0.6065], ["N", 0.4374, 0.9295, 0.0728], ["O", 0.2129, 0.5558, 0.2303], ["Hf", 0.5256, 0.0291, 0.2024], ["Hf", 0.7697, 0.725, 0.9406], ["O", 0.9813, 0.5694, 0.2193], ["O", 0.6422, 0.7316, 0.294], ["O", 0.0968, 0.7564, 0.2878], ["Hf", 0.9412, 0.3887, 0.1905], ["O", 0.9368, 0.6613, 0.9857], ["O", 0.439, 0.6565, 0.8984], ["Hf", 0.0909, 0.687, 0.1078], ["Al", 0.9697, 0.9697, 0.0305], ["N", 0.931, 0.0278, 0.1807], ["O", 0.2968, 0.9431, 0.8916], ["Al", 0.3506, 0.499, 0.1854], ["Al", 0.2521, 0.9009, 0.0426], ["O", 0.6398, 0.7506, 0.0497], ["N", 0.6977, 0.5215, 0.6567], ["O", 0.1404, 0.7371, 0.7415], ["O", 0.6948, 0.0736, 0.3403], ["O", 0.6311, 0.5154, 0.37], ["O", 0.5299, 0.2069, 0.2164], ["O", 0.3331, 0.4053, 0.0547], ["O", 0.2493, 0.2776, 0.3361], ["Hf", 0.5853, 0.8855, 0.7103], ["Hf", 0.2905, 0.956, 0.7], ["O", 0.1069, 0.0407, 0.3377], ["O", 0.8685, 0.1053, 0.5294], ["O", 0.5924, 0.2575, 0.6329], ["Al", 0.1767, 0.3893, 0.0139], ["Al", 0.4669, 0.7066, 0.5603], ["O", 0.4898, 0.1239, 0.4745], ["Hf", 0.6749, 0.1459, 0.5065], ["O", 0.2251, 0.0548, 0.0854], ["N", 0.4097, 0.8064, 0.6831], ["N", 0.2477, 0.13, 0.7358], ["Hf", 0.4387, 0.2277, 0.742], ["Al", 0.145, 0.3436, 0.4339], ["O", 0.0045, 0.9111, 0.4866], ["O", 0.2707, 0.7434, 0.0633], ["Al", 0.7296, 0.0102, 0.9677], ["Al", 0.4585, 0.3258, 0.9839], ["Hf", 0.3148, 0.6717, 0.768], ["Hf", 0.8007, 0.6398, 0.2816], ["O", 0.0245, 0.4057, 0.356], ["Al", 0.6775, 0.3868, 0.9189], ["N", 0.0984, 0.2376, 0.5427], ["O", 0.4565, 0.4104, 0.2595], ["Hf", 0.4646, 0.7454, 0.0538], ["Al", 0.9791, 0.5264, 0.916], ["Al", 0.8495, 0.9457, 0.5466], ["O", 0.8499, 0.6318, 0.4475], ["Al", 0.082, 0.5947, 0.6802], ["O", 0.8414, 0.8984, 0.9596], ["O", 0.8032, 0.8817, 0.4063], ["O", 0.463, 0.0363, 0.7367], ["O", 0.933, 0.397, 0.0049], ["N", 0.6789, 0.74, 0.7797], ["O", 0.777, 0.484, 0.1908], ["N", 0.4084, 0.1778, 0.9301], ["N", 0.2835, 0.9735, 0.518], ["O", 0.0878, 0.8645, 0.0545], ["N", 0.4403, 0.5723, 0.6557], ["O", 0.7931, 0.3384, 0.8262], ["O", 0.0358, 0.0809, 0.9372], ["O", 0.8799, 0.7739, 0.2011], ["Hf", 0.5733, 0.5668, 0.791], ["N", 0.9542, 0.5276, 0.7516], ["Hf", 0.9406, 0.2391, 0.9002], ["Hf", 0.4285, 0.2586, 0.3604], ["Hf", 0.9667, 0.893, 0.3008], ["O", 0.5123, 0.9195, 0.3503], ["O", 0.3543, 0.0846, 0.2893], ["Hf", 0.6071, 0.4172, 0.5336], ["Hf", 0.0978, 0.5898, 0.37], ["O", 0.6046, 0.9665, 0.885], ["O", 0.8226, 0.3398, 0.5693], ["O", 0.0698, 0.6715, 0.5398], ["O", 0.8855, 0.8217, 0.6472], ["O", 0.1051, 0.2985, 0.1375], ["O", 0.6042, 0.3488, 0.0546], ["O", 0.3074, 0.3299, 0.6715], ["Al", 0.9376, 0.2362, 0.5808], ["Al", 0.4532, 0.0159, 0.9211], ["O", 0.6945, 0.9906, 0.605], ["N", 0.5245, 0.3855, 0.8407], ["Hf", 0.644, 0.3676, 0.2323], ["N", 0.1441, 0.2999, 0.8844], ["Al", 0.83, 0.4301, 0.7028], ["O", 0.4564, 0.6185, 0.1794], ["Al", 0.0459, 0.815, 0.6207], ["Al", 0.3257, 0.4661, 0.5921], ["Hf", 0.1798, 0.1466, 0.2247], ["Al", 0.1582, 0.2669, 0.7092], ["N", 0.6189, 0.7736, 0.5443], ["O", 0.1237, 0.5371, 0.9921], ["O", 0.2203, 0.5296, 0.7047], ["O", 0.985, 0.2383, 0.73], ["Al", 0.7912, 0.1022, 0.2146], ["O", 0.8046, 0.1415, 0.9468], ["O", 0.8071, 0.2627, 0.2159], ["Hf", 0.1248, 0.0497, 0.5185], ["Hf", 0.2131, 0.1347, 0.9118], ["O", 0.7053, 0.5439, 0.9224]]}, "structure_after_r2scan": {"lattice_angstrom": [[10.96, -0.215, 0.116], [-0.215, 11.35, -0.211], [0.116, -0.211, 11.427]], "sites_fractional": [["Al", 0.4111, 0.0024, 0.4265], ["O", 0.6911, 0.0253, 0.1353], ["O", 0.1997, 0.4795, 0.4777], ["O", 0.1069, 0.9502, 0.6725], ["O", 0.6297, 0.3069, 0.405], ["O", 0.4144, 0.6842, 0.4198], ["Al", 0.6548, 0.847, 0.3995], ["Al", 0.5196, 0.6353, 0.3189], ["O", 0.4057, 0.3759, 0.4843], ["Hf", 0.767, 0.6814, 0.6025], ["N", 0.4331, 0.925, 0.0663], ["O", 0.215, 0.544, 0.2395], ["Hf", 0.5159, 0.0217, 0.1989], ["Hf", 0.767, 0.7296, 0.9338], ["O", 0.9806, 0.5717, 0.2205], ["O", 0.6453, 0.7337, 0.2898], ["O", 0.1042, 0.7547, 0.2881], ["Hf", 0.9364, 0.3952, 0.1857], ["O", 0.9328, 0.6644, 0.9811], ["O", 0.4321, 0.653, 0.8934], ["Hf", 0.0779, 0.6947, 0.108], ["Al", 0.9727, 0.9747, 0.0338], ["N", 0.9527, 0.0471, 0.1851], ["O", 0.2926, 0.9489, 0.8925], ["Al", 0.3499, 0.4886, 0.1874], ["Al", 0.2539, 0.9069, 0.0428], ["O", 0.6339, 0.7515, 0.044], ["N", 0.6974, 0.5134, 0.6486], ["O", 0.1414, 0.7375, 0.7377], ["O", 0.7425, 0.1038, 0.3657], ["O", 0.6106, 0.5217, 0.3683], ["O", 0.5398, 0.1978, 0.219], ["O", 0.3298, 0.4088, 0.0516], ["O", 0.2306, 0.2614, 0.321], ["Hf", 0.5937, 0.8914, 0.7096], ["Hf", 0.2916, 0.9558, 0.699], ["O", 0.1163, 0.034, 0.3431], ["O", 0.9243, 0.0811, 0.5419], ["O", 0.578, 0.2796, 0.6297], ["Al", 0.1717, 0.3953, 0.0116], ["Al", 0.4681, 0.7086, 0.5588], ["O", 0.4959, 0.13, 0.474], ["Hf", 0.6782, 0.166, 0.5134], ["O", 0.2234, 0.0627, 0.0902], ["N", 0.4141, 0.8063, 0.6853], ["N", 0.2544, 0.1311, 0.7403], ["Hf", 0.441, 0.2333, 0.7463], ["Al", 0.1408, 0.3406, 0.4266], ["O", 0.0211, 0.8895, 0.4806], ["O", 0.2622, 0.7474, 0.0627], ["Al", 0.728, 0.0094, 0.9823], ["Al", 0.4571, 0.3283, 0.9863], ["Hf", 0.3143, 0.6722, 0.7626], ["Hf", 0.8041, 0.6453, 0.2756], ["O", 0.0182, 0.4016, 0.3507], ["Al", 0.6788, 0.3933, 0.9227], ["N", 0.1147, 0.2423, 0.5468], ["O", 0.4468, 0.3937, 0.2531], ["Hf", 0.4542, 0.7378, 0.0511], ["Al", 0.971, 0.5269, 0.914], ["Al", 0.8536, 0.942, 0.5444], ["O", 0.8468, 0.6358, 0.4383], ["Al", 0.0755, 0.5925, 0.6781], ["O", 0.8416, 0.902, 0.9683], ["O", 0.812, 0.8872, 0.3989], ["O", 0.4722, 0.0367, 0.7417], ["O", 0.9195, 0.4016, 0.0008], ["N", 0.6784, 0.7381, 0.7745], ["O", 0.7702, 0.4885, 0.1929], ["N", 0.4133, 0.1781, 0.9345], ["N", 0.2916, 0.9709, 0.524], ["O", 0.0863, 0.8712, 0.0593], ["N", 0.4437, 0.5681, 0.6421], ["O", 0.7861, 0.3311, 0.8246], ["O", 0.0338, 0.085, 0.9417], ["O", 0.897, 0.7758, 0.1938], ["Hf", 0.5737, 0.5613, 0.7867], ["N", 0.9478, 0.5197, 0.7516], ["Hf", 0.9374, 0.2406, 0.9022], ["Hf", 0.4161, 0.2445, 0.3529], ["Hf", 0.9851, 0.894, 0.3056], ["O", 0.5317, 0.9272, 0.3499], ["O", 0.3635, 0.0695, 0.2974], ["Hf", 0.5771, 0.4307, 0.5254], ["Hf", 0.0986, 0.5869, 0.3687], ["O", 0.6083, 0.965, 0.8891], ["O", 0.822, 0.3029, 0.5791], ["O", 0.0651, 0.6645, 0.5424], ["O", 0.8847, 0.8222, 0.6411], ["O", 0.0893, 0.3031, 0.126], ["O", 0.6032, 0.3553, 0.0561], ["O", 0.3132, 0.3372, 0.6863], ["Al", 0.9532, 0.2238, 0.5905], ["Al", 0.4542, 0.0182, 0.916], ["O", 0.7024, 0.0018, 0.6014], ["N", 0.523, 0.3895, 0.8468], ["Hf", 0.6375, 0.3663, 0.2344], ["N", 0.146, 0.2994, 0.8861], ["Al", 0.8197, 0.4165, 0.6993], ["O", 0.453, 0.6148, 0.1777], ["Al", 0.0495, 0.8111, 0.6154], ["Al", 0.313, 0.4591, 0.5915], ["Hf", 0.1283, 0.1423, 0.2102], ["Al", 0.1641, 0.2644, 0.7158], ["N", 0.6266, 0.7761, 0.5431], ["O", 0.1162, 0.5391, 0.9952], ["O", 0.2143, 0.5298, 0.7019], ["O", 0.9908, 0.2279, 0.7366], ["Al", 0.8021, 0.1112, 0.2233], ["O", 0.8002, 0.1432, 0.9608], ["O", 0.8046, 0.2685, 0.2087], ["Hf", 0.1269, 0.0477, 0.5204], ["Hf", 0.2157, 0.138, 0.9142], ["O", 0.7084, 0.5485, 0.9152]]}, "run_times": ["r²SCAN and HSE06 on the channel's crystal in our DFT code (8 atoms): 59 s on 16 vCPUs (AMD EPYC).", "melt, quench and vibrations of the glass with PET-MAD, 6 runs (114 atoms): 3,104 to 4,281 s each on 4 vCPUs (AMD EPYC).", "r²SCAN relaxation of the glass in our DFT code, 6 runs (114 atoms): 205 to 747 s each on 16 vCPUs (Intel Xeon).", "levels of the glass in our DFT code, once with HSE06 and twice with dielectric-dependent PBE0, 6 runs (114 atoms): 409 to 640 s each on 16 vCPUs (AMD EPYC).", "melt and quench of the insulator on the channel with PET-MAD, 10 runs (296 atoms): 1,260 to 3,901 s each on 16 vCPUs (AMD EPYC).", "r²SCAN relaxation of the stack in our DFT code, 10 runs (296 atoms): 622 to 1,046 s each on 16 vCPUs (AMD EPYC, Intel Xeon)."]}